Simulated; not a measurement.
{"formula": "Sb8Te9", "space_group": "R-3m", "property": "electron–phonon coupling and superconductivity", "method": {"name": "An attempt at harmonic phonons and their coupling to the electrons by linear response in r²SCAN, without spin–orbit coupling", "program": "dft", "known_error": "In our tests on 39 superconductors it gave 0.3 to 5.5 times the measured transition temperature, and typically 1.3 times, on 20 its λ was typically 1.5 times the value inferred from experiment, and a few metals that hardly superconduct, or don't, got transitions of up to 12 K."}, "notes": ["The run wasn't on the structure given, but on the one to which it relaxes again in r²SCAN without dispersion forces."], "caution": "The crystal's structure or ground state is in some doubt; see the notes after the results.", "values": {"electron_phonon_coupling_lambda": null, "superconducting_temperature_K": null}, "structure": {"cell": {"a": 4.293, "c": 103.94}, "sites": [["Sb", "6c", 0, 0, 0.1179], ["Sb", "6c", 0, 0, 0.174], ["Sb", "6c", 0, 0, 0.3523], ["Sb", "6c", 0, 0, 0.4133], ["Te", "3a", 0, 0, 0], ["Te", "6c", 0, 0, 0.0637], ["Te", "6c", 0, 0, 0.2343], ["Te", "6c", 0, 0, 0.2981], ["Te", "6c", 0, 0, 0.4676]], "relaxed_in": "r²SCAN+rVV10", "starting_structure": "a measured one from the Crystallography Open Database"}, "ground_state": {"method": "r²SCAN+rVV10", "program": "dft", "energy_above_hull_meV_per_atom": 0, "magnetic_order": "none"}, "notes_on_the_results": {"notes": ["No value is given. On its mesh of k-points, and without spin–orbit coupling, r²SCAN gives it a gap of about 0.2 eV, so the linear response wasn't started. The crystal may be a semiconductor, or a semimetal whose small pockets that mesh misses.", "The remaining notes are on the crystal's structure and ground state.", "The ground state's bands, in r²SCAN+rVV10, touch or overlap only slightly, and that functional can close a real gap.", "Spin–orbit coupling takes the ground state's density of states at the Fermi level from 0.01 to 0.03 per eV per atom."]}, "run_times": {"this_property": ["r²SCAN single point (17 atoms, 49 k-points): 10 s on 4 vCPUs (AMD EPYC 9R45).", "r²SCAN relaxation, 2 runs (17 atoms): 33 s (49 k-points, 7 steps) and 49 s (100 k-points, 4 steps) on 4 vCPUs (Intel Xeon Platinum 8488C).", "Together these used 6.1 vCPU-minutes."]}}